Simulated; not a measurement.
{"material": "amorphous SiO₂/largely crystalline HfO₂ with an oxide layer of 75% Ag and 25% B", "family": "dipole layers between amorphous silica and largely crystalline hafnia", "design": {"dopant": "B", "codopant": "Ag", "share": 75}, "added_cations_1e14_per_cm2": {"Ag": 5.44, "B": 1.81}, "method": "Learned potentials made this structure. NEP89 quenched the two films, and PET-MAD relaxed them, and then, with every mass set to 25 u, melted the middle of the stack at 5000 K, held it at 3200 K for 4.5 ps, cooled it to 1400 K in 9 ps and then to 100 K, and relaxed it. r²SCAN at 500 eV (PAW, Γ point, dipole correction) then relaxed it for up to 12 steps, towards 0.12 eV/Å. Atoms tagged 0 stayed where the potentials put them, and those tagged 2 moved as one body. The undoped stacks' and crystalline oxides' values were calculated beforehand in the DFT code, with the same PAW files. A threshold shift is the vacuum step of a blank, which is the same stack with a layer of HfO₂, less this stack's.", "check_against_measurements": "This method missed its check: for six elements, differences between mean shifts were 0.32 V off, where 0.25 was allowed and predicting no change gives 0.44. That supports a large change's direction, and not its size. The other quantities are unchecked. No measured shift was compared for Ag. No measured shift was compared for B.", "limits": "There is no silicon channel, gate metal or fixed charge, and the layer was put at the interface by hand. The potentials have no explicit long-range electrostatics. PET-MAD's energies favour large dipoles more than r²SCAN's do, so it probably exaggerates differences between layers. The slab's free faces can set its gap. The melt's height is fixed by an assumed volume for each oxide, which the added thickness mostly repeats.", "note": "This is one small glass. Its step scatters from glass to glass by 0.6 to 1.2 V, depending on the layer, so only the mean of many is a prediction. A state's shares are as the DFT code divides it among the atoms, and another division would give other shares.", "zero_of_the_shifts": "The blank only adds HfO₂ to HfO₂, which should shift nothing, yet its vacuum step lies 0.26 ± 0.05 V from that of the stack with no layer, for an unknown cause. So the zero of these shifts is unsure by about that much, and those from the blank were mostly more negative than the measured ones.", "threshold_shift_of_all_cells_V": {"mean": -0.777, "standard_error": 0.094, "cells": 124, "mean_from_the_stack_with_no_layer": -0.51}, "r2SCAN": {"vacuum_step_hafnia_less_silica_eV": -0.654, "slab_gap_eV": 2.851, "highest_filled_state_shares": {"Si": 0.01, "O": 0.41, "Hf": 0.02, "Ag": 0.56, "B": 0.0}, "lowest_empty_state_shares": {"Si": 0.03, "O": 0.42, "Hf": 0.05, "Ag": 0.5, "B": 0.0}, "threshold_shift_V": -1.321, "largest_force_left_eV_per_angstrom": 0.103, "dopants": {"Ag": {"effective_coordination_number": 3.51, "oxygen_bond_angstrom": 2.333, "share_of_its_oxygens_on_Si": 0.55, "share_of_its_oxygens_on_Hf": 0.65}, "B": {"effective_coordination_number": 2.99, "oxygen_bond_angstrom": 1.381, "share_of_its_oxygens_on_Si": 0.17, "share_of_its_oxygens_on_Hf": 1.0}}, "Si_O_Si_bridges": 42, "oxygens_on_one_Si": 13, "O_O_bonds": 0}, "structure_from_the_learned_potentials": {"cell_angstrom": [10.5, 10.5, 29.0], "elements": "Si Si O O O Si O Si Si O O Si O O Si O O O O O O Si O O Si Si Si Si O O O Si O O O O Si O Si O O O O O Si O O O Si O O Si O Si O O Si O O O Si O Si O O O O O Si O Si O O O O Hf O Hf O Hf O O Hf O Hf Hf O O Hf O O O Hf O Hf O Hf O O O Hf O Hf O Hf Hf O Hf O O O O O O O O O O O O Hf O O O O Hf Hf O O Hf O O O Hf Hf Hf O Hf O O Hf O O O Ag O Ag O O O Ag O B Ag Ag Ag B O", "tags": "01101100010001111011011010111101100111011111110010010011101000001100010021211111222212222112121221111122111221211121212122121212122221222111221111111111111111", "positions_angstrom": [[5.265, 9.789, 6.496], [7.488, 5.791, 9.536], [2.065, 9.053, 16.496], [4.364, 3.748, 6.901], [8.572, 5.357, 10.651], [0.013, 7.841, 11.093], [2.082, 4.79, 7.551], [4.171, 7.804, 8.509], [0.012, 1.104, 7.223], [3.162, 9.591, 12.273], [4.382, 6.175, 8.228], [0.307, 8.926, 6.231], [2.952, 1.602, 7.706], [7.878, 3.4, 13.632], [2.758, 9.368, 10.723], [9.036, 3.259, 16.072], [7.166, 4.731, 17.885], [5.263, 8.869, 7.873], [2.475, 7.516, 13.832], [1.246, 8.814, 10.745], [6.665, 4.502, 9.021], [10.244, 8.454, 14.146], [1.797, 2.92, 9.456], [0.81, 10.486, 6.334], [8.806, 2.52, 14.663], [8.231, 9.89, 6.468], [3.719, 9.301, 16.324], [5.241, 5.642, 11.425], [2.07, 4.147, 13.397], [10.252, 7.822, 18.97], [0.596, 0.721, 8.721], [0.471, 5.809, 15.685], [0.507, 6.329, 10.791], [3.448, 6.298, 5.86], [4.139, 8.991, 5.57], [2.047, 5.49, 15.708], [2.519, 9.109, 13.706], [6.618, 2.792, 11.224], [2.056, 1.378, 9.039], [0.122, 7.32, 15.227], [9.293, 8.226, 10.073], [8.045, 1.138, 14.922], [6.274, 6.598, 10.421], [6.313, 5.037, 12.504], [10.147, 4.969, 10.578], [5.234, 2.81, 13.537], [1.498, 8.148, 5.44], [10.365, 4.466, 9.028], [6.499, 3.435, 12.77], [6.758, 9.815, 5.809], [2.825, 8.132, 7.651], [5.837, 3.426, 9.93], [8.307, 6.558, 8.32], [2.994, 7.885, 6.043], [3.809, 8.325, 10.01], [2.81, 0.355, 10.044], [0.484, 3.884, 13.37], [8.932, 0.849, 6.86], [0.951, 9.57, 13.913], [9.318, 9.075, 5.542], [3.603, 5.219, 7.121], [0.397, 2.699, 7.112], [4.455, 2.186, 7.507], [5.073, 0.924, 6.67], [4.676, 4.38, 10.551], [10.449, 3.99, 11.819], [5.297, 2.321, 8.906], [10.45, 8.149, 7.65], [1.056, 3.74, 8.221], [10.287, 4.991, 14.397], [9.045, 8.014, 8.479], [8.076, 9.159, 7.901], [2.116, 5.767, 23.5], [2.151, 9.9, 19.972], [9.112, 5.767, 23.497], [7.227, 9.872, 15.352], [6.592, 7.5, 16.165], [3.754, 5.828, 19.34], [2.133, 6.945, 18.77], [7.387, 0.719, 19.311], [9.105, 2.957, 23.556], [2.111, 0.516, 23.506], [0.363, 1.808, 23.134], [0.367, 0.555, 21.551], [8.832, 3.459, 18.02], [9.119, 9.646, 22.037], [9.117, 0.518, 23.508], [0.362, 3.281, 21.748], [3.864, 7.056, 23.132], [4.122, 4.668, 17.829], [4.291, 7.705, 16.479], [5.614, 8.206, 23.56], [7.144, 5.946, 19.462], [5.61, 0.516, 23.493], [1.512, 8.901, 18.378], [7.372, 0.549, 21.55], [2.115, 4.394, 22.029], [7.22, 2.185, 17.826], [10.32, 2.464, 13.951], [9.013, 1.959, 19.544], [3.244, 5.734, 14.026], [5.404, 7.044, 19.103], [9.109, 4.392, 22.031], [7.35, 5.803, 21.55], [0.494, 5.586, 19.16], [3.893, 0.723, 19.381], [4.209, 1.886, 17.59], [5.607, 4.396, 22.033], [2.116, 2.959, 23.557], [9.049, 4.958, 19.73], [2.114, 8.209, 23.558], [8.945, 9.641, 19.867], [5.61, 1.849, 19.766], [3.777, 9.552, 18.072], [7.368, 8.527, 21.748], [0.499, 0.222, 18.061], [5.609, 5.764, 23.511], [5.322, 9.932, 16.315], [3.852, 0.547, 21.545], [10.34, 5.538, 17.174], [5.615, 9.638, 22.029], [5.607, 2.957, 23.557], [7.878, 7.739, 18.879], [3.865, 8.523, 21.74], [2.432, 2.006, 19.645], [3.859, 1.807, 23.126], [5.545, 3.262, 18.307], [3.861, 3.271, 21.732], [5.58, 4.596, 19.956], [7.363, 7.056, 23.134], [0.367, 8.527, 21.738], [0.368, 5.804, 21.545], [7.357, 3.277, 21.738], [0.554, 1.485, 19.558], [0.367, 7.06, 23.128], [2.116, 9.645, 22.031], [3.868, 5.8, 21.548], [5.889, 8.734, 18.014], [3.505, 9.854, 14.739], [4.053, 6.306, 12.2], [7.36, 1.81, 23.128], [9.119, 8.207, 23.56], [2.117, 4.715, 19.96], [0.345, 3.382, 18.554], [0.347, 0.512, 15.857], [5.753, 9.812, 19.783], [2.241, 3.449, 17.227], [6.428, 9.373, 13.671], [9.947, 7.932, 12.612], [7.438, 10.003, 17.635], [6.62, 8.174, 12.008], [5.036, 6.012, 14.984], [5.33, 7.039, 15.815], [5.235, 0.616, 13.202], [4.664, 2.243, 15.532], [7.83, 5.764, 15.12], [9.034, 8.427, 19.214], [9.0, 9.138, 14.846]]}, "structure_after_r2SCAN": {"cell_angstrom": [10.5, 10.5, 29.0], "elements": "Si Si O O O Si O Si Si O O Si O O Si O O O O O O Si O O Si Si Si Si O O O Si O O O O Si O Si O O O O O Si O O O Si O O Si O Si O O Si O O O Si O Si O O O O O Si O Si O O O O Hf O Hf O Hf O O Hf O Hf Hf O O Hf O O O Hf O Hf O Hf O O O Hf O Hf O Hf Hf O Hf O O O O O O O O O O O O Hf O O O O Hf Hf O O Hf O O O Hf Hf Hf O Hf O O Hf O O O Ag O Ag O O O Ag O B Ag Ag Ag B O", "tags": "01101100010001111011011010111101100111011111110010010011101000001100010021211111222212222112121221111122111221211121212122121212122221222111221111111111111111", "positions_angstrom": [[5.265, 9.789, 6.496], [7.505, 5.782, 9.529], [2.258, 9.249, 16.29], [4.364, 3.748, 6.901], [8.603, 5.374, 10.643], [0.059, 7.913, 11.039], [2.082, 4.79, 7.551], [4.171, 7.804, 8.509], [0.012, 1.104, 7.223], [3.314, 9.655, 12.182], [4.382, 6.175, 8.228], [0.307, 8.926, 6.231], [2.952, 1.602, 7.706], [8.098, 3.518, 13.404], [2.814, 9.398, 10.682], [9.177, 3.5, 15.844], [7.402, 5.039, 17.634], [5.263, 8.869, 7.873], [2.717, 7.677, 13.85], [1.296, 8.881, 10.703], [6.665, 4.502, 9.021], [10.415, 8.614, 14.053], [1.8, 2.919, 9.448], [0.81, 10.486, 6.334], [8.993, 2.671, 14.482], [8.231, 9.89, 6.468], [3.915, 9.524, 16.15], [5.28, 5.674, 11.361], [2.302, 4.26, 13.328], [10.443, 8.11, 18.717], [0.596, 0.721, 8.721], [0.622, 5.97, 15.546], [0.531, 6.411, 10.68], [3.448, 6.298, 5.86], [4.139, 8.991, 5.57], [2.2, 5.64, 15.641], [2.687, 9.257, 13.635], [6.716, 2.817, 11.142], [2.056, 1.378, 9.039], [0.331, 7.487, 15.114], [9.308, 8.285, 10.057], [8.225, 1.304, 14.726], [6.287, 6.629, 10.343], [6.397, 5.103, 12.396], [10.19, 5.033, 10.548], [5.418, 2.892, 13.435], [1.498, 8.148, 5.44], [10.365, 4.466, 9.028], [6.664, 3.518, 12.654], [6.758, 9.815, 5.809], [2.825, 8.132, 7.651], [5.843, 3.431, 9.914], [8.307, 6.558, 8.32], [2.994, 7.885, 6.043], [3.837, 8.325, 9.997], [2.86, 0.371, 9.997], [0.718, 4.012, 13.28], [8.932, 0.849, 6.86], [1.116, 9.71, 13.752], [9.318, 9.075, 5.542], [3.603, 5.219, 7.121], [0.397, 2.699, 7.112], [4.455, 2.186, 7.507], [5.073, 0.924, 6.67], [4.688, 4.383, 10.547], [10.631, 4.077, 11.754], [5.297, 2.321, 8.906], [10.45, 8.149, 7.65], [1.056, 3.74, 8.221], [10.51, 5.153, 14.243], [9.045, 8.014, 8.479], [8.076, 9.159, 7.901], [2.349, 6.093, 23.252], [2.345, 10.22, 19.73], [9.345, 6.093, 23.249], [7.42, 10.038, 15.164], [6.795, 7.764, 15.997], [3.968, 6.119, 19.075], [2.326, 7.227, 18.541], [7.613, 1.034, 19.076], [9.338, 3.284, 23.308], [2.344, 0.842, 23.258], [0.596, 2.134, 22.886], [0.6, 0.881, 21.303], [9.086, 3.764, 17.799], [9.352, 9.972, 21.789], [9.35, 0.844, 23.26], [0.595, 3.607, 21.5], [4.097, 7.383, 22.884], [4.352, 4.949, 17.588], [4.48, 7.93, 16.303], [5.846, 8.533, 23.312], [7.372, 6.242, 19.221], [5.842, 0.842, 23.245], [1.696, 9.187, 18.161], [7.605, 0.876, 21.302], [2.348, 4.72, 21.781], [7.453, 2.494, 17.614], [10.552, 2.586, 13.863], [9.253, 2.256, 19.314], [3.443, 5.884, 14.004], [5.623, 7.331, 18.894], [9.342, 4.718, 21.783], [7.583, 6.129, 21.302], [0.718, 5.864, 18.966], [4.102, 1.025, 19.154], [4.438, 2.141, 17.387], [5.84, 4.722, 21.785], [2.349, 3.285, 23.309], [9.263, 5.247, 19.519], [2.347, 8.535, 23.31], [9.186, 9.955, 19.614], [5.825, 2.161, 19.536], [3.958, 9.83, 17.865], [7.601, 8.853, 21.5], [0.727, 0.518, 17.789], [5.842, 6.091, 23.263], [5.517, 10.152, 16.11], [4.085, 0.874, 21.297], [10.415, 5.718, 16.999], [5.848, 9.964, 21.781], [5.84, 3.283, 23.309], [8.073, 8.055, 18.674], [4.098, 8.849, 21.492], [2.655, 2.312, 19.413], [4.092, 2.133, 22.878], [5.776, 3.551, 18.075], [4.094, 3.597, 21.484], [5.82, 4.897, 19.704], [7.596, 7.382, 22.886], [0.6, 8.853, 21.49], [0.601, 6.13, 21.297], [7.59, 3.603, 21.49], [0.786, 1.762, 19.314], [0.6, 7.386, 22.88], [2.349, 9.971, 21.783], [4.101, 6.126, 21.3], [6.098, 9.024, 17.84], [3.668, 10.115, 14.586], [4.125, 6.395, 12.129], [7.592, 2.136, 22.88], [9.352, 8.533, 23.312], [2.355, 5.006, 19.717], [0.587, 3.668, 18.347], [0.74, 0.905, 15.584], [5.963, 10.132, 19.565], [2.472, 3.618, 16.96], [6.628, 9.515, 13.485], [10.058, 8.012, 12.569], [7.629, 10.296, 17.424], [6.646, 8.243, 11.878], [5.268, 6.199, 14.882], [5.542, 7.274, 15.672], [5.368, 0.713, 13.025], [4.822, 2.398, 15.362], [7.936, 5.78, 15.218], [9.24, 8.737, 18.968], [9.213, 9.328, 14.774]]}, "run_times": ["melt and quench of 2 cells with the learned potential PET-MAD, 64 runs (158 atoms): 3,214 to 6,331 s each on 4 vCPUs (AMD EPYC, Intel Xeon).", "r²SCAN relaxation, 126 runs (158 atoms): 135 to 856 s each on 16 vCPUs (AMD EPYC, Intel Xeon).", "HSE06 single point, 4 runs (158 atoms): 378 to 540 s each on 16 vCPUs (AMD EPYC)."]}